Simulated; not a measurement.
{"formula": "CaZnNiF6", "space_group": "P4_2nm", "property": "infrared spectrum", "method": {"name": "r²SCAN+U (U = 2.4 eV on Ni), from the harmonic vibrations at Γ and the Born charges, with those charges from Berry phases, and with the electronic permittivity in HSE06", "program": "dft", "known_error": "In our tests of r²SCAN on 200 measured infrared and Raman lines of 41 crystals, half of the frequencies were within 1.6% and nine in ten within 7%, soft ones worst, but no intensity was compared with a measurement; none of those tests was on a magnet."}, "notes": ["In our tests HSE06's electronic permittivity was 5% below the measured one in MnO, and 7 to 25% below PBEsol+U's in four oxides.", "By symmetry, the optical modes are 3B1 + 9B2, seen in Raman spectra alone; 8A1 + 14E, seen in both Raman and infrared spectra; and 3A2, seen in neither.", "Only a few kinds of bond are examined in naming a mode's motion, so it may also stretch others.", "The magnetic order has less symmetry than the atoms, and the modes are averaged over its domains, so any splitting that it causes is left out.", "The lines are at their harmonic, transverse frequencies. Stability away from Γ wasn't calculated. Intensities are areas, averaged over directions and for a mole of the formula as it's written. A relative one has the largest as 100, and is null where symmetry forbids the line. Brackets give the direction of the field that is absorbed. Only the main shares of the kinetic energy are given.", "The remaining notes are on the crystal's structure and ground state.", "In our tests on five chlorides and bromides, the gap in r²SCAN with a U was up to 1.5 eV too narrow. We have tested no fluoride, whose gap may be several eV too narrow.", "r²SCAN+U can choose the wrong magnetic order, or give one to a crystal that really has none."], "caution": "The crystal's structure or ground state is in some doubt; see the notes after the results.", "values": {"infrared_active_lines": 22, "strongest_line_cm-1": 402, "its_intensity_km_per_mol": 745, "total_intensity_km_per_mol": 2176, "highest_polar_longitudinal_frequency_cm-1": 528, "lines": [{"frequency_cm-1": 44, "symmetry": "B1", "relative_intensity": null, "raman_active": true, "kinetic_energy": "F 100%"}, {"frequency_cm-1": 78, "symmetry": "E (⊥ c)", "relative_intensity": 0, "raman_active": true, "kinetic_energy": "Ca 44%, Zn 28%, F 27%"}, {"frequency_cm-1": 99, "symmetry": "E (⊥ c)", "relative_intensity": 0, "raman_active": true, "kinetic_energy": "Ni 37%, F 36%, Zn 21%"}, {"frequency_cm-1": 108, "symmetry": "A2", "relative_intensity": null, "raman_active": false, "kinetic_energy": "F 100%"}, {"frequency_cm-1": 127, "symmetry": "E (⊥ c)", "relative_intensity": 11, "raman_active": true, "kinetic_energy": "F 79%"}, {"frequency_cm-1": 129, "symmetry": "B2", "relative_intensity": null, "raman_active": true, "kinetic_energy": "Zn 35%, F 25%, Ni 20%"}, {"frequency_cm-1": 131, "symmetry": "A2", "relative_intensity": null, "raman_active": false, "kinetic_energy": "F 100%"}, {"frequency_cm-1": 171, "symmetry": "E (⊥ c)", "relative_intensity": 14, "raman_active": true, "kinetic_energy": "F 62%, Zn 28%"}, {"frequency_cm-1": 181, "symmetry": "B1", "relative_intensity": null, "raman_active": true, "kinetic_energy": "F 100%"}, {"frequency_cm-1": 189, "symmetry": "E (⊥ c)", "relative_intensity": 24, "raman_active": true, "kinetic_energy": "F 83%"}, {"frequency_cm-1": 200, "symmetry": "B2", "relative_intensity": null, "raman_active": true, "kinetic_energy": "Ni 34%, Zn 34%, F 31%"}, {"frequency_cm-1": 205, "symmetry": "E (⊥ c)", "relative_intensity": 0, "raman_active": true, "kinetic_energy": "Zn 47%, F 26%, Ca 24%"}, {"frequency_cm-1": 219, "symmetry": "B2", "relative_intensity": null, "raman_active": true, "kinetic_energy": "F 40%, Ca 36%"}, {"frequency_cm-1": 231, "symmetry": "E (⊥ c)", "relative_intensity": 2, "raman_active": true, "kinetic_energy": "F 45%, Ni 43%"}, {"frequency_cm-1": 236, "symmetry": "B1", "relative_intensity": null, "raman_active": true, "kinetic_energy": "F 100%"}, {"frequency_cm-1": 239, "symmetry": "A1 (∥ c)", "relative_intensity": 4, "raman_active": true, "kinetic_energy": "Zn 69%"}, {"frequency_cm-1": 248, "symmetry": "A2", "relative_intensity": null, "raman_active": false, "kinetic_energy": "F 100%"}, {"frequency_cm-1": 258, "symmetry": "E (⊥ c)", "relative_intensity": 0, "raman_active": true, "kinetic_energy": "F 78%, Ni 15%"}, {"frequency_cm-1": 259, "symmetry": "A1 (∥ c)", "relative_intensity": 3, "raman_active": true, "kinetic_energy": "Ca 37%, Ni 34%, F 28%"}, {"frequency_cm-1": 272, "symmetry": "E (⊥ c)", "relative_intensity": 3, "raman_active": true, "kinetic_energy": "Ni 33%, Zn 26%, Ca 23%"}, {"frequency_cm-1": 316, "symmetry": "E (⊥ c)", "relative_intensity": 2, "raman_active": true, "kinetic_energy": "F 84%", "motion": "stretches Zn–F"}, {"frequency_cm-1": 318, "symmetry": "A1 (∥ c)", "relative_intensity": 52, "raman_active": true, "kinetic_energy": "F 77%", "motion": "stretches Zn–F"}, {"frequency_cm-1": 321, "symmetry": "B2", "relative_intensity": null, "raman_active": true, "kinetic_energy": "F 99%", "motion": "stretches Zn–F and Ni–F"}, {"frequency_cm-1": 322, "symmetry": "E (⊥ c)", "relative_intensity": 0, "raman_active": true, "kinetic_energy": "F 84%", "motion": "stretches Ni–F"}, {"frequency_cm-1": 327, "symmetry": "A1 (∥ c)", "relative_intensity": 38, "raman_active": true, "kinetic_energy": "F 70%, Ni 29%", "motion": "stretches Ni–F"}, {"frequency_cm-1": 351, "symmetry": "B2", "relative_intensity": null, "raman_active": true, "kinetic_energy": "F 76%", "motion": "stretches Zn–F and Ni–F"}, {"frequency_cm-1": 360, "symmetry": "A1 (∥ c)", "relative_intensity": 4, "raman_active": true, "kinetic_energy": "F 88%"}, {"frequency_cm-1": 369, "symmetry": "A1 (∥ c)", "relative_intensity": 2, "raman_active": true, "kinetic_energy": "F 89%"}, {"frequency_cm-1": 376, "symmetry": "E (⊥ c)", "relative_intensity": 0, "raman_active": true, "kinetic_energy": "F 84%", "motion": "stretches Zn–F and Ni–F"}, {"frequency_cm-1": 381, "symmetry": "E (⊥ c)", "relative_intensity": 32, "raman_active": true, "kinetic_energy": "F 79%", "motion": "stretches Ni–F"}, {"frequency_cm-1": 401, "symmetry": "B2", "relative_intensity": null, "raman_active": true, "kinetic_energy": "F 87%"}, {"frequency_cm-1": 402, "symmetry": "E (⊥ c)", "relative_intensity": 100, "raman_active": true, "kinetic_energy": "F 74%, Ca 18%", "motion": "stretches Ni–F"}, {"frequency_cm-1": 468, "symmetry": "B2", "relative_intensity": null, "raman_active": true, "kinetic_energy": "F 78%", "motion": "stretches Zn–F and Ni–F"}, {"frequency_cm-1": 474, "symmetry": "A1 (∥ c)", "relative_intensity": 0, "raman_active": true, "kinetic_energy": "F 97%", "motion": "stretches Zn–F and Ni–F"}, {"frequency_cm-1": 480, "symmetry": "B2", "relative_intensity": null, "raman_active": true, "kinetic_energy": "F 64%, Ca 23%", "motion": "stretches Ni–F"}, {"frequency_cm-1": 492, "symmetry": "A1 (∥ c)", "relative_intensity": 0, "raman_active": true, "kinetic_energy": "F 98%"}, {"frequency_cm-1": 510, "symmetry": "B2", "relative_intensity": null, "raman_active": true, "kinetic_energy": "F 99%"}]}, "structure": {"cell": {"a": 4.864, "c": 9.665}, "sites": [["Ca", "2a", 0, 0, 0], ["Zn", "2a", 0, 0, 0.3324], ["Ni", "2a", 0, 0, 0.6677], ["F", "4c", 0.1794, 0.1794, 0.5018], ["F", "4c", 0.205, 0.205, 0.8188], ["F", "4c", 0.2072, 0.2072, 0.1799]], "relaxed_in": "r²SCAN+U (U = 2.4 eV on Ni)", "starting_structure": "a calculated one from the Alexandria database"}, "ground_state": {"method": "r²SCAN+U", "program": "dft", "energy_above_hull_meV_per_atom": 45, "magnetic_order": "antiferromagnetic", "kind_of_order_is_decided_in_this_method": false}, "notes_on_the_results": {"notes": ["The Born charges, as means over directions and each element's atoms, are 2.39 for Ca, 2.29 for Zn, 2.11 for Ni and −1.13 for F. A line's dipole needn't follow from the mean Born charges, since their principal values run from −1.61 to −0.68 for F.", "The remaining notes are on the crystal's structure and ground state.", "The magnetic order is undecided, since the lowest states are too close to rank with confidence.", "The gap depends on the order: in r²SCAN+U and on the same k-points, another state, with a net moment of 2.0 μB per formula unit, has a gap that is 0.20 eV narrower."]}, "run_times": {"this_property": ["r²SCAN+U finite-difference Γ-point phonons with their ground state (36 atoms, 24 k-points, spin-polarised): 16 min on 16 vCPUs (AMD EPYC).", "r²SCAN+U single point with Berry-phase polarisation, 55 runs (36 atoms, 45 k-points, spin-polarised): 20 to 88 s each on 16 vCPUs, summing to 40 min.", "HSE06 single point (36 atoms, 12 k-points, spin-polarised): 55 s on 16 vCPUs (AMD EPYC).", "HSE06 DFPT permittivity and Born charges with their ground state (36 atoms, 12 k-points, further k-points of its own for the field's response, spin-polarised): 7.4 min on 32 vCPUs (AMD EPYC).", "Together these used 19 vCPU-hours."]}}